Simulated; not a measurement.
{"material": "amorphous Ho₀.₇Si₀.₃O₁.₆₅ on 4H-SiC", "family": "amorphous insulators on GaN and silicon carbide", "design": {"channel": "4H-SiC", "host": "Ho", "guest": "Si", "share": 0.3, "nitrogen": 0}, "what": "one cell of amorphous Ho₀.₇Si₀.₃O₁.₆₅", "formula": "Ho28O66Si12", "method": "Quenched from the melt with the learned potential PET-MAD, which also gave the vibrations, and relaxed with its cell in r²SCAN (our DFT code). The gap with vibrations is from one snapshot, so its difference from the gap at rest is noisy. A gap is at Γ. It passes over one filled level for every 20 anions, and up to as many empty ones that are spread over fewer than ten atoms. The optical permittivity is from r²SCAN in VASP.", "check_against_measurements": {"summary": "Barriers for holes were compared with 18 photoemission values from three groups, mostly of simple oxides on GaN. A change of insulator within one group's values was 0.63 eV off, against 1.03 eV for predicting no change, but among the metal oxides alone it was hardly better than predicting no change. Barriers for electrons failed the same check (1.6 eV off, no better than no change), and oxynitrides, the interface's own dipole and the other properties are unchecked.", "properties": {"barrier for holes": {"bar": "missed, with an error in a change of 0.63 eV, where 0.5 was allowed and predicting no change gives 1.03", "least_change_taken_as_resolved": "0.65 eV"}}, "failed": {"barrier for electrons": "an error in a change of 1.63 eV, against a bar of 0.50 and 1.60 for predicting no change"}}, "known_limit": "Against 12 measured cases on GaN and SiC, ten of this method's conduction edges were within about 0.8 eV, as often high as low. MgO's was about 3 eV too low, and that of an oxide of Al and Ti 1.5 eV too high. So a change in the barrier for electrons between insulators was no better than predicting none. Where our DFT code holds a lanthanide's 4f shell in the core, it uses pslibrary's PAW files with an added f projector. That projector was set by agreement with VASP, so a repeat in VASP isn't wholly independent.", "caveats": ["The learned potential treated Ho as Y. DFT has Ho with its 4f shell in the core, so the edges leave out any 4f levels.", "By our own rule, a cell is partly crystallised if its cations' strongest Bragg peak is over half a perfect crystal's. Glassy ones have 0.15 to 0.4 of it, and some lie between.", "The hybrid's gaps of these glasses can miss those of real films by about 2 eV either way. Silica's is 9.9 eV against a measured 8.9 (Afanas'ev and Stesmans, 2000), and MgO's barriers on GaN are 2.3 eV for holes and 0.1 for electrons, against a measured 1.2 and 2.8 (Supardan and colleagues, 2019)."], "quench_ps": 13.8, "partly_crystallised": false, "density_g_cm3": 6.874, "optical_permittivity_zz": 3.331, "gap_ev": {"r2scan": 4.568, "hse06": 5.602, "dielectric_dependent_pbe0": 6.809, "dielectric_dependent_pbe0_with_vibrations": 6.387}, "cations": {"Ho": {"anions_around": 6.643, "median_bond_angstrom": 2.298}, "Si": {"anions_around": 4.0, "median_bond_angstrom": 1.628}}, "largest_force_left_ev_angstrom": 0.018, "structure_from_learned_potential": {"lattice_angstrom": [[11.49, 0.0, 0.0], [0.0, 11.49, 0.0], [0.0, 0.0, 11.49]], "sites_fractional": [["O", 0.929, 0.2214, 0.1136], ["Si", 0.2614, 0.1024, 0.5757], ["O", 0.2793, 0.839, 0.8117], ["O", 0.9154, 0.3083, 0.619], ["Ho", 0.0404, 0.0674, 0.154], ["Ho", 0.9978, 0.3355, 0.9634], ["Ho", 0.4434, 0.3633, 0.5604], ["Ho", 0.0233, 0.5294, 0.2816], ["Ho", 0.2808, 0.7488, 0.2348], ["Ho", 0.5678, 0.8604, 0.4267], ["O", 0.3796, 0.4669, 0.3718], ["O", 0.8983, 0.9241, 0.0798], ["O", 0.0298, 0.4603, 0.1122], ["O", 0.237, 0.708, 0.0501], ["O", 0.3824, 0.3114, 0.991], ["O", 0.7267, 0.6705, 0.809], ["O", 0.9359, 0.5257, 0.8913], ["Ho", 0.0902, 0.2406, 0.4376], ["O", 0.7322, 0.025, 0.454], ["O", 0.8674, 0.5335, 0.6117], ["O", 0.5687, 0.198, 0.864], ["O", 0.9455, 0.9263, 0.4879], ["O", 0.7706, 0.3931, 0.0641], ["Ho", 0.9853, 0.1704, 0.7214], ["O", 0.9515, 0.4089, 0.4292], ["O", 0.5178, 0.1162, 0.2659], ["O", 0.5952, 0.6835, 0.375], ["O", 0.608, 0.9564, 0.0459], ["O", 0.8319, 0.7717, 0.6121], ["O", 0.1644, 0.25, 0.0502], ["O", 0.0874, 0.4684, 0.6058], ["O", 0.982, 0.768, 0.9129], ["Ho", 0.555, 0.5104, 0.3011], ["Si", 0.8749, 0.0283, 0.4191], ["Si", 0.9338, 0.7866, 0.5122], ["Si", 0.5009, 0.9259, 0.9575], ["O", 0.1635, 0.3904, 0.339], ["O", 0.883, 0.7173, 0.3993], ["O", 0.3045, 0.7398, 0.6232], ["Si", 0.2562, 0.3537, 0.0407], ["O", 0.3891, 0.0136, 0.9672], ["Ho", 0.761, 0.3078, 0.4404], ["Si", 0.6645, 0.0803, 0.5761], ["O", 0.5525, 0.3161, 0.3928], ["O", 0.997, 0.6845, 0.168], ["O", 0.3231, 0.4998, 0.6049], ["O", 0.5717, 0.7638, 0.6236], ["Ho", 0.5775, 0.3325, 0.994], ["Ho", 0.3861, 0.1775, 0.847], ["O", 0.3064, 0.9914, 0.4955], ["Si", 0.9474, 0.9012, 0.9485], ["Ho", 0.9503, 0.6532, 0.7429], ["Ho", 0.0708, 0.6134, 0.0089], ["O", 0.8757, 0.2118, 0.8682], ["O", 0.4451, 0.6323, 0.1796], ["Ho", 0.8561, 0.793, 0.2175], ["Si", 0.9559, 0.4328, 0.5706], ["O", 0.5461, 0.9249, 0.8226], ["Ho", 0.2224, 0.4293, 0.7517], ["O", 0.1374, 0.1203, 0.3054], ["O", 0.5905, 0.4955, 0.5976], ["Ho", 0.4065, 0.903, 0.6654], ["Si", 0.2702, 0.7092, 0.7586], ["O", 0.6795, 0.88, 0.2736], ["O", 0.9131, 0.1578, 0.4495], ["O", 0.6484, 0.2167, 0.5691], ["Ho", 0.2014, 0.6103, 0.5226], ["Ho", 0.7093, 0.8488, 0.7357], ["O", 0.5693, 0.5162, 0.9334], ["O", 0.3527, 0.2581, 0.2784], ["Ho", 0.3161, 0.0449, 0.3063], ["O", 0.0444, 0.7265, 0.5732], ["O", 0.2912, 0.4367, 0.1548], ["Ho", 0.3838, 0.5878, 0.0064], ["Ho", 0.2371, 0.895, 0.9875], ["Si", 0.7975, 0.2693, 0.1289], ["Ho", 0.7298, 0.1012, 0.879], ["Ho", 0.7198, 0.614, 0.5079], ["Ho", 0.5671, 0.7779, 0.161], ["O", 0.3786, 0.3239, 0.7366], ["O", 0.7271, 0.4824, 0.378], ["O", 0.4235, 0.8679, 0.3003], ["O", 0.3723, 0.6277, 0.817], ["Ho", 0.7592, 0.5719, 0.9718], ["O", 0.4541, 0.7982, 0.0008], ["O", 0.2188, 0.4629, 0.9522], ["Ho", 0.6908, 0.0526, 0.204], ["O", 0.5383, 0.3472, 0.178], ["O", 0.2953, 0.2228, 0.509], ["O", 0.7449, 0.042, 0.6857], ["O", 0.5488, 0.9991, 0.571], ["Ho", 0.5496, 0.5991, 0.7421], ["O", 0.8467, 0.9398, 0.857], ["O", 0.174, 0.6424, 0.3412], ["O", 0.885, 0.0022, 0.2807], ["O", 0.0668, 0.983, 0.9553], ["Si", 0.4987, 0.2558, 0.2786], ["O", 0.7075, 0.1816, 0.0578], ["O", 0.1208, 0.1147, 0.5905], ["Si", 0.2938, 0.3915, 0.2912], ["O", 0.7578, 0.2395, 0.2612], ["O", 0.151, 0.6353, 0.7765], ["O", 0.2144, 0.9321, 0.178], ["O", 0.1027, 0.2873, 0.8034], ["O", 0.7275, 0.6887, 0.114], ["O", 0.3218, 0.0725, 0.701]]}, "structure_after_r2scan": {"lattice_angstrom": [[11.042, -0.01, 0.069], [-0.01, 10.984, -0.022], [0.069, -0.022, 11.973]], "sites_fractional": [["O", 0.9258, 0.2324, 0.1154], ["Si", 0.2941, 0.0741, 0.5551], ["O", 0.2916, 0.8462, 0.8109], ["O", 0.9943, 0.2879, 0.6261], ["Ho", 0.0504, 0.0847, 0.1663], ["Ho", 0.9897, 0.3504, 0.9777], ["Ho", 0.4461, 0.3433, 0.5461], ["Ho", 0.0128, 0.5439, 0.2948], ["Ho", 0.2475, 0.7537, 0.2283], ["Ho", 0.5483, 0.8775, 0.4078], ["O", 0.3792, 0.4767, 0.3471], ["O", 0.8644, 0.9589, 0.0868], ["O", 0.0013, 0.4828, 0.1242], ["O", 0.2338, 0.7152, 0.0473], ["O", 0.3761, 0.3181, 0.972], ["O", 0.7355, 0.6628, 0.8053], ["O", 0.9278, 0.5242, 0.8996], ["Ho", 0.1175, 0.2553, 0.4559], ["O", 0.7399, 0.0467, 0.4523], ["O", 0.8442, 0.4951, 0.6272], ["O", 0.5857, 0.2168, 0.8531], ["O", 0.9497, 0.9348, 0.4886], ["O", 0.7683, 0.4077, 0.0575], ["Ho", 0.0423, 0.145, 0.7356], ["O", 0.013, 0.4515, 0.4725], ["O", 0.5244, 0.1142, 0.2565], ["O", 0.5795, 0.69, 0.4004], ["O", 0.607, 0.9619, 0.0409], ["O", 0.8138, 0.7687, 0.5949], ["O", 0.1573, 0.2378, 0.061], ["O", 0.0684, 0.5052, 0.68], ["O", 0.8995, 0.7508, 0.9944], ["Ho", 0.564, 0.5311, 0.2879], ["Si", 0.8871, 0.0428, 0.4159], ["Si", 0.9289, 0.7877, 0.5066], ["Si", 0.5033, 0.9372, 0.9479], ["O", 0.1536, 0.3863, 0.3136], ["O", 0.8872, 0.7199, 0.3909], ["O", 0.2774, 0.7078, 0.6421], ["Si", 0.2472, 0.3473, 0.0324], ["O", 0.3897, 0.0329, 0.9547], ["Ho", 0.7444, 0.301, 0.4295], ["Si", 0.6744, 0.074, 0.579], ["O", 0.5524, 0.32, 0.3793], ["O", 0.034, 0.7175, 0.1895], ["O", 0.2561, 0.4081, 0.5677], ["O", 0.549, 0.731, 0.669], ["Ho", 0.5752, 0.3374, 0.9916], ["Ho", 0.3972, 0.1836, 0.8213], ["O", 0.3429, 0.9496, 0.4906], ["Si", 0.9135, 0.8967, 0.9705], ["Ho", 0.9327, 0.6383, 0.7461], ["Ho", 0.0578, 0.6286, 0.0186], ["O", 0.9138, 0.2105, 0.861], ["O", 0.4378, 0.6399, 0.1745], ["Ho", 0.8548, 0.7947, 0.2154], ["Si", 0.9724, 0.4301, 0.6021], ["O", 0.5536, 0.942, 0.8204], ["Ho", 0.2348, 0.4202, 0.7554], ["O", 0.1368, 0.121, 0.3187], ["O", 0.578, 0.4857, 0.5816], ["Ho", 0.4148, 0.8726, 0.6661], ["Si", 0.2459, 0.7106, 0.7758], ["O", 0.6732, 0.8861, 0.2695], ["O", 0.923, 0.1835, 0.4363], ["O", 0.6222, 0.2092, 0.5653], ["Ho", 0.183, 0.5888, 0.5223], ["Ho", 0.7011, 0.8441, 0.7301], ["O", 0.5648, 0.527, 0.9382], ["O", 0.3518, 0.2607, 0.2574], ["Ho", 0.3184, 0.0536, 0.2996], ["O", 0.034, 0.7193, 0.5724], ["O", 0.2858, 0.4429, 0.136], ["Ho", 0.3822, 0.5916, 0.0094], ["Ho", 0.2387, 0.9035, 0.9847], ["Si", 0.7904, 0.2833, 0.1262], ["Ho", 0.7467, 0.1131, 0.8672], ["Ho", 0.7109, 0.608, 0.5137], ["Ho", 0.551, 0.797, 0.1518], ["O", 0.4219, 0.3677, 0.7328], ["O", 0.7458, 0.4856, 0.3754], ["O", 0.4112, 0.8699, 0.2777], ["O", 0.3386, 0.6017, 0.8214], ["Ho", 0.7576, 0.5945, 0.9786], ["O", 0.4507, 0.8031, 0.9876], ["O", 0.1788, 0.447, 0.9505], ["Ho", 0.7094, 0.053, 0.1857], ["O", 0.5424, 0.3578, 0.1705], ["O", 0.3282, 0.183, 0.4683], ["O", 0.7633, 0.0537, 0.6837], ["O", 0.584, 0.9555, 0.5821], ["Ho", 0.5388, 0.5557, 0.7486], ["O", 0.832, 0.9257, 0.862], ["O", 0.1728, 0.6413, 0.3543], ["O", 0.8944, 0.0046, 0.285], ["O", 0.0513, 0.9486, 0.9559], ["Si", 0.5029, 0.2599, 0.2651], ["O", 0.708, 0.1903, 0.0478], ["O", 0.1512, 0.091, 0.5818], ["Si", 0.2895, 0.3999, 0.2699], ["O", 0.7488, 0.2482, 0.2524], ["O", 0.1111, 0.6906, 0.8259], ["O", 0.2113, 0.9523, 0.1642], ["O", 0.1935, 0.2353, 0.8011], ["O", 0.7075, 0.6734, 0.1464], ["O", 0.3699, 0.076, 0.6708]]}, "run_times": ["r²SCAN and HSE06 on the channel's crystal in our DFT code (8 atoms): 8 s on 16 vCPUs (Intel Xeon).", "melt, quench and vibrations of the glass with PET-MAD, 6 runs (106 atoms): 1,112 to 1,254 s each on 4 vCPUs (Intel Xeon).", "r²SCAN relaxation of the glass in our DFT code, 6 runs (106 atoms): 149 to 570 s each on 16 vCPUs (Intel Xeon).", "levels of the glass in our DFT code, once with HSE06 and twice with dielectric-dependent PBE0, 6 runs (106 atoms): 219 to 555 s each on 16 vCPUs (AMD EPYC, Intel Xeon).", "melt and quench of the insulator on the channel with PET-MAD, 10 runs (278 atoms): 592 to 1,473 s each on 16 vCPUs (AMD EPYC, Intel Xeon).", "r²SCAN relaxation of the stack in our DFT code, 10 runs (374 atoms): 213 to 825 s each on 16 vCPUs (AMD EPYC, Intel Xeon)."]}